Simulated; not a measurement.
{"formula": "Mg3Hg2Se5", "space_group": "I-4m2", "property": "effective masses", "method": {"name": "r²SCAN+rVV10 without spin–orbit coupling or phonons, as the bare bands' conductivity masses, averaged over each edge's carriers at 300 K", "program": "The DFT code and BoltzTraP2 26.3.1", "known_error": "In our tests against HSE06 with spin–orbit coupling, r²SCAN's mean masses were 8% off for the electrons of 12 semiconductors and 13% off for the holes of nine, which were mostly too light."}, "notes": ["A carrier's mass is the harmonic mean over directions.", "The distance to the next band is the least at one k-point, among the states within 0.1 eV of the edge.", "Spin–orbit coupling on its heavy atoms can change the masses markedly.", "Spin–orbit coupling splits a degenerate valence top, and can make the holes' density-of-states mass lighter.", "The remaining notes are on the crystal's structure and ground state.", "Without spin–orbit coupling, a narrow gap in r²SCAN+rVV10 of a compound of Sb, Te, Hg or Tl can be too wide as well as too narrow."], "structure": {"cell": {"a": 4.263, "c": 29.93}, "sites": [["Mg", "2a", 0, 0, 0], ["Mg", "4e", 0, 0, 0.4035], ["Hg", "4e", 0, 0, 0.1972], ["Se", "2c", 0, 0.5, 0.25], ["Se", "4f", 0, 0.5, 0.0483], ["Se", "4f", 0, 0.5, 0.6441]], "relaxed_in": "r²SCAN+rVV10", "starting_structure": "a calculated one, made by putting other elements into a structure from the Materials Project or the Crystallography Open Database and relaxing it with the learned potential PET-OMat"}, "values": {"electron_mass_mₑ": 0.16, "electron_masses_by_direction_mₑ": {"in the ab plane": 0.15, "along c": 0.2}, "electron_density_of_states_mass_mₑ": 0.15, "effective_density_of_conduction_states_at_300_K_per_cm3": 1.5e+18, "conduction_bottom_at": "Γ", "distance_to_the_next_conduction_band_eV": 1.97, "hole_mass_mₑ": 0.87, "hole_masses_by_direction_mₑ": {"in the ab plane": 0.59, "along c": 21}, "hole_density_of_states_mass_mₑ": 2.7, "effective_density_of_valence_states_at_300_K_per_cm3": 1.1e+20, "valence_top_at": "Γ", "distance_to_the_next_valence_band_eV": 0.0}, "ground_state": {"method": "r²SCAN+rVV10", "program": "dft", "energy_above_hull_meV_per_atom": 32, "magnetic_order": "none"}, "notes_on_the_results": {"notes": ["Two bands meet at the valence top."]}, "run_times": {"this_property": ["r²SCAN+rVV10 single point with band energies, 2 runs (10 atoms, 100 k-points): 23 s (bands at 1 k-point) and 37 s (bands at 30 k-points) on 4 vCPUs (AMD EPYC).", "r²SCAN+rVV10 single point with band energies, 5 runs (10 atoms, 100 k-points): from 12 s (bands at 75 k-points) to 42 s (bands at 320 k-points) on 16 vCPUs, summing to 2.2 min.", "BoltzTraP2, band interpolation and Boltzmann transport (10 atoms, 4 bands, 508 irreducible k-points): 11 s on 4 vCPUs (AMD EPYC).", "Together these used 39 vCPU-minutes."]}}